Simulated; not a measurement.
{"formula": "Sr3Pd2Ge4", "space_group": "C2/m", "property": "plasma frequency and Fermi velocity", "method": {"name": "r²SCAN", "program": "The DFT code and BoltzTraP2 26.3.1", "known_error": "In our tests on 28 metals, its plasma frequencies missed the measured ones by 13% in the median and were mostly too high, most of all in the magnets Fe and FeSn, at 1.7 and 2.6 times the measured."}, "notes": ["BoltzTraP2 interpolated the bands from 2074 irreducible k-points. The sums over the Fermi surface are at 300 K, without spin–orbit coupling. The plasma frequency is Drude's, unscreened. All electrons are taken to have one mean free path λ, which isn't calculated. Correlations that make electrons heavier are left out."], "values": {"plasma_frequency_eV": 3.63, "rms_fermi_velocity_1e5_m_per_s": 5.89, "resistivity_times_mean_free_path_1e-16_ohm_m2": 24.2, "lowest_plasma_frequency_eV": 1.14, "highest_plasma_frequency_eV": 4.91, "resistivity_times_mean_free_path_along_best_axis_1e-16_ohm_m2": 13.4, "resistivity_times_mean_free_path_along_worst_axis_1e-16_ohm_m2": 147}, "structure": {"cell": {"a": 12.093, "b": 4.137, "c": 8.94, "beta": 97.69}, "sites": [["Sr", "2a", 0, 0, 0], ["Sr", "4i", 0.3306, 0, 0.3343], ["Pd", "4i", 0.3913, 0, 0.7221], ["Ge", "4i", 0.0524, 0, 0.389], ["Ge", "4i", 0.2813, 0, 0.9372]], "relaxed_in": "r²SCAN", "starting_structure": "a calculated one from the Alexandria database"}, "ground_state": {"method": "r²SCAN", "program": "dft", "energy_above_hull_meV_per_atom": 16, "magnetic_order": "none"}, "notes_on_the_results": {"notes": ["The plasma frequency is 4.91 eV along b, 3.76 at 18° from [10−1] and 1.14 along [101], with a root mean square of 3.63. On their own k-mesh, these sums have 0.36 states per eV and atom at the Fermi level.", "The resistivity times λ is 13.4 × 10⁻¹⁶ Ω m² along b, 23.4 at 19° from [10−1] and 147 at 2° from [101], with a harmonic mean of 24.2."]}, "run_times": {"this_property": ["r²SCAN single point with band energies, 8 runs (9 atoms, 200 k-points): from 10 s (bands at 112 k-points) to 28 s (bands at 1,037 k-points) on 16 vCPUs (AMD EPYC), summing to 2.6 min.", "BoltzTraP2, band interpolation and Boltzmann transport, 4 runs (9 atoms, 5 bands): from 2 s (112 irreducible k-points) to 21 s (2,074 irreducible k-points) on 4 vCPUs (AMD EPYC), summing to 30 s.", "Together these used 43 vCPU-minutes."]}}